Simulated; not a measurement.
{"formula": "WCo2RuP4", "space_group": "P-6m2", "property": "Mössbauer parameters", "of": {"nucleus": "99Ru"}, "method": {"name": "r²SCAN", "program": "dft", "known_error": "In our tests its isomer shifts missed 11 measured ones by 0.06 mm/s on average, of a range of 1.9."}, "notes": ["The parameters are for atoms at rest. Velocities are for the γ ray of 89.4 keV. The coupling is eQVzz, for the excited level's tabulated quadrupole moment Q of +231 mb (Stone, IAEA, INDC(NDS)-0833, 2021).", "The isomer shift is against Ru metal, from the density at the nucleus by a straight line that is fitted to the measured shifts of 11 sites. Four of those are complex ions, which we calculated in salts of our own choice. We haven't compared this nucleus's calculated couplings with measured ones.", "Spin–orbit coupling is left out, which can move the gradients at and beside W. In our tests it moved some heavy elements' by next to nothing, and Bi's in Bi₂Se₃ by over half.", "The remaining notes are on the crystal's structure and ground state.", "r²SCAN puts the magnetic metals Cr, Fe and Co too low in energy beside many of their compounds, so one that has been made can seem unstable, most of all where that element is among its competing phases."], "values": {"sites": {"Ru": {"isomer_shift_mm_per_s": -0.43, "quadrupole_coupling_mm_per_s": -0.27, "Vzz_1e21_V_per_m2": -3.54, "asymmetry": 0, "Vzz_axis": "along c (towards a neighbouring Co)"}}}, "structure": {"cell": {"a": 3.332, "c": 10.761}, "sites": [["W", "1a", 0, 0, 0], ["Co", "2g", 0, 0, 0.2577], ["Ru", "1b", 0, 0, 0.5], ["P", "2h", "1/3", "2/3", 0.1444], ["P", "2i", "2/3", "1/3", 0.3648]], "relaxed_in": "r²SCAN", "starting_structure": "a calculated one from the Open Quantum Materials Database"}, "ground_state": {"method": "r²SCAN", "program": "dft", "energy_above_hull_meV_per_atom": 73, "magnetic_order": "none"}, "notes_on_the_results": {"notes": ["By Löwdin's projections, Ru's d orbitals hold 7.43 electrons, and dxy + dx²−y² − (dxz + dyz)/2 − dz² is +0.27, with z along the axis of Vzz. These counts move charge from anions to cations, so they compare only between sites with like neighbours, and to about 0.03 electron. A positive imbalance makes Vzz more positive, but uneven p orbitals, which aren't counted, often outweigh it."]}, "run_times": {"this_property": ["r²SCAN single point with electric field gradients (8 atoms, 5,000 k-points): 23 s on 16 vCPUs (AMD EPYC).", "r²SCAN single point with electric field gradients (8 atoms, 2,166 k-points): 36 s on 4 vCPUs (AMD EPYC).", "r²SCAN single point (8 atoms, 1,125 k-points): 21 s on 4 vCPUs (AMD EPYC).", "Together these used 9.9 vCPU-minutes."]}}